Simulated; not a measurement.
{"formula": "Y2B5", "space_group": "P2_1/c", "property": "core-level shift in X-ray photoemission", "of": {"line": "Y 3d", "reference": "yttrium, in space group 194"}, "method": {"name": "r²SCAN without spin–orbit coupling, with a core electron lifted to the Fermi level on one atom in a supercell of 56 atoms, and the valence electrons relaxed (ΔSCF). Our own script subtracts the reference crystal's result", "program": "VASP 6.6.1", "known_error": "In our tests on 43 lines of metals it missed the measured shifts by 0.3 eV on average, and Pd's and Pt's in intermetallics were about 0.6 too high."}, "notes": ["The sites of Y are numbered as the structure lists them, and a value without a site is the mean over its atoms.", "A positive shift is a higher binding energy than the reference's. The initial-state part is from the level's depth in the ground state, and the screening part is positive where the hole is screened less well than in the reference. Satellites, vibrations and surfaces are left out.", "The level's depth is from the crystal's own cell, and the screening part from two runs of the supercell with the same settings, with the hole and without. There the hole's atom is a species of its own, and the others may have softer PAW files.", "The reference was calculated at its measured structure."], "values": {"binding_energy_from_the_fermi_level_eV": 155.61, "binding_energy_shift_eV": -0.19, "initial_state_part_eV": -0.65, "screening_part_eV": 0.45, "binding_energy_from_the_fermi_level_by_site_eV": {"Y1": 155.82, "Y2": 155.39}, "binding_energy_shift_by_site_eV": {"Y1": 0.02, "Y2": -0.41}, "initial_state_part_by_site_eV": {"Y1": -0.39, "Y2": -0.91}, "screening_part_by_site_eV": {"Y1": 0.4, "Y2": 0.5}, "counted_from": "the Fermi level", "reference_counted_from": "the Fermi level"}, "structure": {"cell": {"a": 7.09, "b": 7.105, "c": 7.13, "beta": 103.27}, "sites": [["Y", "4e", 0.2312, 0.1922, 0.1255], ["Y", "4e", 0.2415, 0.6853, 0.2532], ["B", "4e", 0.0742, 0.5103, 0.9248], ["B", "4e", 0.3141, 0.5018, 0.9592], ["B", "4e", 0.4964, 0.1733, 0.4605], ["B", "4e", 0.4965, 0.5383, 0.8262], ["B", "4e", 0.5015, 0.0898, 0.9105]], "relaxed_in": "r²SCAN", "starting_structure": "a guess, made by putting other elements into another crystal's structure, and relaxing or resizing it with learned potentials"}, "ground_state": {"method": "r²SCAN", "program": "our DFT code", "energy_above_hull_meV_per_atom": 0, "magnetic_order": "none"}, "run_times": {"this_property": ["VASP, r²SCAN ground state with its core levels, 2 runs: 54 s (2 atoms, 3,888 k-points) and 10 min (28 atoms, 240 k-points) on 16 vCPUs.", "VASP, r²SCAN ΔSCF core-level binding energy from a ground state and a core-hole run, 3 runs: from 9.4 min (36 atoms, 3×3×3 k-mesh) to 17 min (56 atoms, 36 k-points) on 16 vCPUs (AMD EPYC), summing to 41 min.", "Together these used 14 vCPU-hours.", "Its runs, timed or not, include those on its reference."]}}